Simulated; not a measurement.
{"formula": "La3Rh2Ga2", "space_group": "Pbcm", "property": "relaxed structure and formation energy", "method": {"name": "r²SCAN", "program": "dft", "known_error": "On alloys and other crystals with few anions or none in our tests, it missed measured formation enthalpies by 0.05 eV per atom and volumes by 1.5% on average. Its competing phases and elements may have used any of our builds. Put on one zero, their energies agreed within 0.13 meV per atom in nine of ten, but about one magnetic run in fifty ended in another state."}, "notes": ["A learned potential took the relaxation's first steps, and DFT finished it. No distortion of lower symmetry was looked for, except any that an order of spins or orbitals brings, so the crystal may be unstable against one.", "The hull is built from a list of measured and predicted phases of these elements, in the same method. Most of those were relaxed by a learned potential and then loosely by DFT, which in a few left the potential's cell as it was.", "In our tests the cohesive energies of 22 transition metals missed by 0.4 eV per atom on average, and a compound carries its elements' errors in proportion.", "The states at the Fermi level are averaged over about 0.1 eV.", "A label such as La1 counts that element's sites, in the structure's order.", "The formation energy is relative to double hcp La, fcc Rh and α-Ga.", "Our list of phases has no other structure of this formula, so none was compared.", "The relaxed crystal is itself among the listed phases, one from the Materials Project."], "values": {"formation_energy_eV_per_atom": -0.822, "energy_above_hull_meV_per_atom": 0, "cohesive_energy_eV_per_atom": 4.87, "band_gap_eV": 0.0, "states_at_fermi_level_per_eV_per_atom": 0.5, "unenhanced_sommerfeld_coefficient_mJ_per_K2_per_mol_of_atoms": 1.18, "density_g_per_cm3": 7.69, "volume_Å3_per_atom": 23.51, "magnetic_order": "none", "dimensions_of_bonding": 3, "is_polar": false, "nearest_neighbours_Å": {"Rh–Ga": 2.62, "La–Rh": 2.86, "La–Ga": 3.12}, "neighbours": {"La1": "5 Ga at 3.12 to 3.44 Å, 4 Rh (2 at 3.13 and 2 at 3.34 Å) and 6 La (2 at 3.69 and 4 at 3.86 Å)", "La2": "4 Rh at 2.86 to 3.29 Å, 5 Ga at 3.21 to 3.56 Å and 5 La at 3.57 to 3.86 Å", "Rh": "3 Ga (1 at 2.62, 1 at 2.63 and 1 at 2.68 Å), 6 La at 2.86 to 3.34 Å and 1 Rh at 2.99 Å", "Ga1": "4 Rh (2 at 2.62 and 2 at 2.68 Å) and 8 La at 3.29 to 3.56 Å [distorted icosahedron]", "Ga2": "2 Rh at 2.63 Å (115° apart) and 7 La at 3.12 to 3.23 Å"}, "lowest_mixture_of_other_formulas": [{"formula": "LaRh", "space_group": "P6_3/mmc", "share_of_atoms": 0.571, "formation_energy_eV_per_atom": -0.812, "structure_is_from": "Alexandria"}, {"formula": "LaGa2", "space_group": "P6/mmm", "share_of_atoms": 0.429, "formation_energy_eV_per_atom": -0.819, "structure_is_from": "the Materials Project"}], "energy_above_that_mixture_meV_per_atom": -7}, "structure": {"cell": {"a": 5.794, "b": 8.258, "c": 13.76}, "sites": [["La", "4d", 0.1346, 0.2372, 0.25], ["La", "8e", 0.3457, 0.5977, 0.0956], ["Rh", "8e", 0.1409, 0.5303, 0.589], ["Ga", "4c", 0.1273, 0.25, 0], ["Ga", "4d", 0.3578, 0.889, 0.25]], "relaxed_in": "r²SCAN", "before_relaxation": {"source": "a calculated one from the Materials Project", "space_group": "Pbcm", "cell": {"a": 5.774, "b": 8.257, "c": 13.803}, "sites": [["La", "4d", 0.1354, 0.2375, 0.25], ["La", "8e", 0.3453, 0.5983, 0.096], ["Rh", "8e", 0.1407, 0.5299, 0.5889], ["Ga", "4c", 0.1282, 0.25, 0], ["Ga", "4d", 0.3575, 0.8898, 0.25]]}}, "notes_on_the_results": {"notes": ["No lower state came from starting with parallel spins."]}, "run_times": {"relaxation_and_ground_state": ["The learned potential PET-MAD, first guess at the structure, which DFT may not use (28 atoms): 15 s on 4 vCPUs (AMD EPYC).", "r²SCAN single point (28 atoms, 18 k-points, spin-polarised): 78 s on 4 vCPUs (Intel Xeon).", "r²SCAN single point, 4 runs (28 atoms): from 20 s to 62 s (both of those: 60 k-points, spin-polarised, light settings) on 16 vCPUs, summing to 2.4 min.", "r²SCAN relaxation (28 atoms, 60 k-points, 5 steps): 70 s on 16 vCPUs (Intel Xeon).", "r²SCAN single point with band energies (28 atoms, 105 k-points, bands at 100 k-points): 2.1 min on 16 vCPUs (Intel Xeon).", "Together these used 97 vCPU-minutes."]}}